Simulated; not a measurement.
{"formula": "PbSe", "space_group": "Fm-3m", "property": "relaxed structure and ground state", "method": {"name": "PBEsol", "program": "dft", "in_general": "The crystal is relaxed with density functional theory in a plane-wave PAW code, using PBEsol, a GGA functional, with spin. DFT starts from a learned potential's guess (PET-MAD or PET-OMat) where that lies near the starting structure, and from the starting structure too where the guess goes far. A few collinear magnetic orders are tried wherever a moment survives, and the relaxation keeps the starting symmetry unless such an order lowers it. All this is at 0 K, for perfectly ordered crystals, without zero-point energy, spin–orbit coupling, a Hubbard U or long-range dispersion forces.", "caveats": ["Spin–orbit coupling, which is left out, may narrow or close this gap. In our tests on 186 insulators with lead, pooled over methods from PBE and r²SCAN to hybrids and G₀W₀, it took 0.3 eV off the gap in the median, and up to 1.4."]}, "values": {"volume_Å3_per_atom": 28.37, "density_g_per_cm3": 8.37, "formation_energy_eV_per_atom": -0.533, "band_gap_eV": 0.16, "least_direct_gap_eV": 0.16, "magnetic_order": "none"}, "structure": {"cell": {"a": 6.1}, "sites": [["Pb", "4a", 0, 0, 0], ["Se", "4b", 0.5, 0.5, 0.5]], "relaxed_in": "PBEsol", "starting_structure": "a measured one from the Crystallography Open Database", "before_relaxation": {"space_group": "Fm-3m", "cell": {"a": 6.121}, "sites": [["Pb", "4a", 0, 0, 0], ["Se", "4b", 0.5, 0.5, 0.5]]}}, "measured": ["Measured at 298 K: a = 6.121 Å (Noda et al., Acta Crystallographica C, 1987; COD 9011360). The relaxed volume is 1.0% smaller."], "notes_on_the_results": {"notes": ["Relaxed PbSe: space group Fm-3m, 2 atoms in the primitive cell, 28.37 Å³ per atom, 8.37 g/cm³", "Neighbours: Pb has 6 Se at 3.05 Å [PbSe₆ octahedron]. Se has 6 Pb at 3.05 Å.", "Formation energy: −0.533 eV per atom, from fcc Pb (space group Fm-3m) and trigonal Se (space group P3_121).", "Magnetism: no moments survive from a start with parallel spins.", "Band gap (PBEsol): 0.16 eV, direct, at L. Spin–orbit coupling, which is left out, may narrow or close this gap. In our tests on 186 insulators with lead, pooled over methods from PBE and r²SCAN to hybrids and G₀W₀, it took 0.3 eV off the gap in the median, and up to 1.4."]}, "run_times": {"this_calculation": ["PBEsol single point, 2 runs (2 atoms): 1 s (9×9×9 k-mesh) and 2 s (6×6×6 k-mesh, spin-polarised) on 4 vCPUs (Intel Xeon).", "PBEsol relaxation (2 atoms, 7×7×7 k-mesh, 5 steps): 2 s on 4 vCPUs (Intel Xeon).", "PBEsol single point with band energies, 3 runs (2 atoms, 7×7×7 k-mesh): from 1 s (bands at 84 k-points) to 1 s (bands at 3 k-points) on 4 vCPUs (Intel Xeon), summing to 3 s.", "Together these used 32 vCPU-seconds."]}}